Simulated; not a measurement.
{"formula": "LiCl", "space_group": "Fm-3m", "property": "an insulator's gap by self-consistent GW, the same whatever the starting functional", "method": {"name": "QSGW, starting from the crystal as relaxed in r²SCAN", "program": "VASP 6.6.1; our DFT code", "as_run": ["QSGW, by VASP on top of our DFT code's G₀W₀, on the structure that r²SCAN relaxed in our DFT code, without spin–orbit coupling or phonons. Starting from HSE06, the levels and orbitals are iterated in both G and the screening."], "by_quantity": ["band gap, least direct gap: QSGW"], "in_general": "Quasiparticle self-consistent GW iterates the levels and orbitals until they reproduce themselves, so it doesn't depend on the starting functional. Its screening lacks the attraction between electrons and holes and is too weak, so its gaps were 0.55 eV wider than measured ones on average over 154 crystals (Großmann and colleagues, 2025). Spin–orbit coupling and phonons, which both narrow gaps, are left out. Our DFT code calculates the first step and VASP the further cycles. Our own scripts extrapolate the first step in plane waves and k-points, add the cycles' change, corrected for their coarse mesh, and interpolate onto denser bands."}, "notes": ["QSGW, by VASP on top of our DFT code's G₀W₀, on the structure that r²SCAN relaxed in our DFT code, without spin–orbit coupling or phonons. Starting from HSE06, the levels and orbitals are iterated in both G and the screening."], "caution": "Some of these results are doubtful; see the notes after them.", "values": {"band_gap_by_QSGW_in_eV": 10.59, "least_direct_gap_by_QSGW_in_eV": 10.59}, "structure": {"cell": {"a": 5.113}, "sites": [["Li", "4a", 0, 0, 0], ["Cl", "4b", 0.5, 0.5, 0.5]], "relaxed_in": "r²SCAN", "starting_structure": "a measured one from the Crystallography Open Database"}, "notes_on_the_results": {"notes": ["Band gap by QSGW: 10.59 eV, direct, at Γ. Other k-points, in another valley or along a flat band, lie so near an edge in energy that whether the gap is direct is too close to tell.", "Between the two edge states HSE06 gives a gap of 7.79 eV, one step of GW from it gives 9.71 and QSGW gives 10.59."], "on_the_method": {"caveats": ["The numerical error is about ±0.10 eV, its largest part from the cycles' k-mesh."], "uncertainty_of_the_calculation": {"band gap": "0.1 eV"}}}, "run_times": {"this_calculation": ["Our DFT code, G₀W₀@HSE06 quasiparticle energies with their ground state, 2 runs (2 atoms, 81 bands, 100 eV screening cutoff): 21 s (4×4×4 k-mesh) and 50 s (128 k-points) on 4 vCPUs (Intel Xeon).", "Our DFT code, G₀W₀@r²SCAN quasiparticle energies with their ground state, 4 runs (2 atoms, 16 k-points): from 1 s (81 bands, 100 eV screening cutoff) to 60 s (1,120 bands, 600 eV screening cutoff) on 4 vCPUs (Intel Xeon), summing to 88 s.", "Our DFT code, r²SCAN single point with band energies (2 atoms, 7×7×7 k-mesh, bands at 5 k-points): 1 s on 4 vCPUs (Intel Xeon)."]}}